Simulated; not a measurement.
{"formula": "Na3Y3NpTe8", "space_group": "R-3m", "property": "electric field gradients and quadrupole couplings", "method": {"name": "r²SCAN+rVV10", "program": "dft", "known_error": "In our tests on 74 crystals, none a known magnet or with a U, 83 quadrupole couplings lay typically 10% from the measured ones, but small ones can be far off, and in four salts with nearly degenerate d orbitals Fe's Mössbauer splittings were mostly 1.6 to 3 times too large."}, "notes": ["The gradients are for atoms at rest. Vzz is the tensor's principal value of largest size. A coupling is the size of eQVzz/h, for the isotope's tabulated quadrupole moment Q (Stone, IAEA, INDC(NDS)-0833, 2021). A site's number counts its element's sites in the structure's order.", "Spin–orbit coupling is left out, which can move the gradients at and beside Np and Te. In our tests it moved some heavy elements' by next to nothing, and Bi's in Bi₂Se₃ by over half.", "The gradients are those of the magnetic state, whose order, uneven filling of the orbitals or slight distortion can give a site a gradient or an asymmetry that the structure's symmetry forbids. Where it makes a site's atoms differ, the largest is given. An NQR line leaves out the hyperfine field of that order, which would split it.", "The remaining notes are on the crystal's structure and ground state.", "A partly filled 5f shell has several states in r²SCAN, and a calculation can end in one that is up to 0.1 eV per atom above the lowest, with another gap and another ranking of the magnetic orders.", "The ground state's moments on neptunium are the spins alone, without the orbital moments that spin–orbit coupling brings. The real moments on neptunium, and their order, may be quite different, or they may vanish.", "With moments on an open 5f shell, the gap in r²SCAN+rVV10 was typically one to two thirds of HSE06's in our tests, both without spin–orbit coupling, which may narrow them.", "With spin–orbit coupling a gap in r²SCAN+rVV10 is usually too narrow, so it needn't be nearer the real one than the gap without.", "r²SCAN+rVV10 can choose the wrong magnetic order, or give one to a crystal that really has none."], "caution": "The crystal's structure or ground state is in some doubt; see the notes after the results.", "values": {"sites": {"Na": {"Vzz_1e21_V_per_m2": -0.046, "asymmetry": 0.15, "Vzz_axis": "at 37° to its shortest bond (to Te)", "isotope": "23Na", "quadrupole_coupling_size_MHz": 0.116, "highest_NQR_line_MHz": 0.058}, "Y": {"Vzz_1e21_V_per_m2": 0.33, "asymmetry": 0.15}, "Np": {"Vzz_1e21_V_per_m2": null}, "Te1": {"Vzz_1e21_V_per_m2": -0.02, "asymmetry": 0.0}, "Te2": {"Vzz_1e21_V_per_m2": -1.35, "asymmetry": 0.48}}}, "structure": {"cell": {"a": 8.777, "c": 22.244}, "sites": [["Na", "9d", 0.5, 0, 0.5], ["Y", "9e", 0.5, 0, 0], ["Np", "3a", 0, 0, 0], ["Te", "6c", 0, 0, 0.2544], ["Te", "18h", 0.1667, 0.8333, 0.0783]], "relaxed_in": "r²SCAN+rVV10", "starting_structure": "a calculated one from the Alexandria database"}, "ground_state": {"method": "r²SCAN+rVV10", "program": "dft", "energy_above_hull_meV_per_atom": 41, "magnetic_order": "ferromagnetic", "kind_of_order_is_decided_in_this_method": false}, "notes_on_the_results": {"notes": ["In 10²¹ V/m², Vzz comes out as +4.78 (asymmetry 0.00) at Np. That isn't given as a value, since the f shell may be partly filled, and this calculation can't be relied on for which of its orbitals are filled.", "The remaining notes are on the crystal's structure and ground state.", "The magnetic order is undecided, since the states that were compared may fill their orbitals differently."]}, "run_times": {"this_property": ["r²SCAN+rVV10 single point with electric field gradients (15 atoms, 108 k-points, spin-polarised): 66 s on 16 vCPUs (Intel Xeon)."]}}